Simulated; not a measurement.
{"material": "amorphous SiO₂/largely crystalline HfO₂ with an oxide layer of 75% Ta and 25% Nb", "family": "dipole layers between amorphous silica and largely crystalline hafnia", "design": {"dopant": "Ta", "codopant": "Nb", "share": 25}, "added_cations_1e14_per_cm2": {"Nb": 1.81, "Ta": 5.44}, "method": "Learned potentials made this structure. NEP89 quenched the two films, and PET-MAD relaxed them, and then, with every mass set to 25 u, melted the middle of the stack at 5000 K, held it at 3200 K for 4.5 ps, cooled it to 1400 K in 9 ps and then to 100 K, and relaxed it. r²SCAN at 500 eV (PAW, Γ point, dipole correction) then relaxed it for up to 12 steps, towards 0.12 eV/Å. Atoms tagged 0 stayed where the potentials put them, and those tagged 2 moved as one body. The undoped stacks' and crystalline oxides' values were calculated beforehand in the DFT code, with the same PAW files. A threshold shift is the vacuum step of a blank, which is the same stack with a layer of HfO₂, less this stack's.", "check_against_measurements": "This method missed its check: for six elements, differences between mean shifts were 0.32 V off, where 0.25 was allowed and predicting no change gives 0.44. That supports a large change's direction, and not its size. The other quantities are unchecked. No measured shift was compared for Nb.", "limits": "There is no silicon channel, gate metal or fixed charge, and the layer was put at the interface by hand. The potentials have no explicit long-range electrostatics. PET-MAD's energies favour large dipoles more than r²SCAN's do, so it probably exaggerates differences between layers. The slab's free faces can set its gap. The melt's height is fixed by an assumed volume for each oxide, which the added thickness mostly repeats.", "note": "This is one small glass. Its step scatters from glass to glass by 0.6 to 1.2 V, depending on the layer, so only the mean of many is a prediction. A state's shares are as the DFT code divides it among the atoms, and another division would give other shares.", "zero_of_the_shifts": "The blank only adds HfO₂ to HfO₂, which should shift nothing, yet its vacuum step lies 0.26 ± 0.05 V from that of the stack with no layer, for an unknown cause. So the zero of these shifts is unsure by about that much, and those from the blank were mostly more negative than the measured ones. This layer's mean shift is negative from the blank and positive from the stack with no layer, so the calculation doesn't show which way it moves a threshold.", "threshold_shift_of_all_cells_V": {"mean": -0.196, "standard_error": 0.076, "cells": 127, "mean_from_the_stack_with_no_layer": 0.067}, "left_out_of_the_mean_because": "the gap was under 0.2 eV", "r2SCAN": {"vacuum_step_hafnia_less_silica_eV": -3.663, "slab_gap_eV": 0.04, "highest_filled_state_shares": {"O": 0.94, "Si": 0.05, "Hf": 0.0, "Ta": 0.0, "Nb": 0.0}, "lowest_empty_state_shares": {"O": 0.33, "Si": 0.01, "Hf": 0.02, "Ta": 0.24, "Nb": 0.41}, "threshold_shift_V": 1.967, "largest_force_left_eV_per_angstrom": 0.081, "dopants": {"Nb": {"effective_coordination_number": 4.26, "oxygen_bond_angstrom": 1.888, "share_of_its_oxygens_on_Si": 0.22, "share_of_its_oxygens_on_Hf": 0.56}, "Ta": {"effective_coordination_number": 5.02, "oxygen_bond_angstrom": 1.951, "share_of_its_oxygens_on_Si": 0.07, "share_of_its_oxygens_on_Hf": 0.67}}, "Si_O_Si_bridges": 44, "oxygens_on_one_Si": 8, "O_O_bonds": 0}, "structure_from_the_learned_potentials": {"cell_angstrom": [10.5, 10.5, 30.0], "elements": "O O O O O Si Si O O O O O O O Si O O Si O O O Si Si Si Si O O Si O O O Si O Si O O O O O O O Si O O O Si O Si O O Si Si O O Si O Si O O Si Si O O O Si O Si O O Si O Si O O O O Hf Hf O Hf Hf O O O O O O O O Hf O O Hf Hf O Hf O Hf Hf O O O Hf O Hf Hf O Hf O Hf O O O O Hf O Hf Hf O Hf O Hf O Hf O O O O O O O O O O O O O O O Hf Hf Hf O O O O O O Ta O O O O O O Ta Ta O O O O Nb Ta O O Ta O O O Ta Nb O", "tags": "0001000011000001111000010111010011111001001001101011111011010011100111102112122122111112222121222111112112221121221212221112111222121122212121121111111111111111111111111111", "positions_angstrom": [[8.595, 2.858, 5.345], [7.49, 2.323, 7.656], [4.572, 2.184, 7.94], [3.68, 7.623, 12.787], [8.938, 7.068, 8.597], [7.246, 3.088, 6.246], [4.482, 1.883, 6.351], [7.182, 4.684, 6.529], [7.525, 3.687, 11.791], [6.035, 0.273, 9.878], [0.291, 10.341, 8.01], [3.583, 8.041, 5.893], [9.866, 8.601, 6.304], [5.073, 6.066, 6.458], [10.054, 2.414, 5.948], [10.013, 4.744, 11.598], [1.945, 5.635, 12.056], [4.916, 1.487, 9.491], [3.457, 0.814, 9.794], [5.875, 2.416, 5.667], [7.478, 7.368, 6.495], [3.532, 6.531, 6.497], [8.811, 2.454, 8.578], [4.016, 9.066, 12.168], [6.568, 6.095, 7.032], [8.714, 3.777, 9.49], [1.539, 9.597, 10.42], [3.872, 3.939, 13.764], [2.935, 6.519, 8.018], [3.407, 4.822, 9.997], [10.207, 0.818, 5.61], [3.209, 9.513, 6.481], [3.171, 5.329, 14.171], [0.32, 8.944, 11.267], [0.011, 9.55, 12.737], [9.089, 9.642, 18.633], [9.041, 1.163, 9.511], [2.65, 5.409, 5.684], [6.499, 6.269, 8.653], [5.389, 2.519, 10.691], [4.184, 0.282, 6.106], [2.167, 3.931, 6.225], [0.905, 5.727, 9.579], [8.343, 9.506, 8.122], [10.048, 2.59, 7.558], [7.596, 7.004, 9.603], [4.969, 4.239, 12.602], [9.527, 10.202, 9.02], [7.955, 6.013, 10.804], [0.786, 3.398, 5.521], [2.592, 6.52, 13.228], [2.944, 1.064, 13.866], [9.599, 9.28, 10.295], [3.868, 8.842, 10.568], [0.634, 5.837, 11.155], [2.064, 4.099, 7.859], [2.957, 9.776, 9.626], [3.149, 10.31, 12.856], [1.741, 9.798, 5.886], [8.566, 4.529, 10.903], [8.673, 8.107, 7.328], [3.147, 9.31, 8.083], [0.224, 7.362, 11.469], [5.556, 9.487, 12.278], [6.627, 9.742, 11.054], [3.262, 2.797, 5.82], [2.335, 5.307, 8.93], [7.001, 8.352, 10.283], [7.84, 10.213, 12.077], [6.033, 3.154, 12.034], [4.79, 7.742, 18.866], [0.245, 10.005, 6.42], [3.861, 2.673, 24.588], [2.712, 7.507, 16.724], [2.08, 4.676, 19.528], [1.419, 2.672, 24.649], [8.843, 0.833, 20.363], [2.569, 4.422, 24.223], [9.069, 7.921, 22.634], [8.804, 9.552, 13.666], [10.48, 6.171, 23.124], [9.11, 9.677, 24.584], [1.884, 7.621, 19.924], [2.662, 9.969, 19.778], [7.137, 8.634, 16.464], [4.879, 9.674, 21.057], [4.373, 9.832, 17.151], [9.109, 2.676, 24.587], [6.668, 2.674, 24.641], [2.568, 0.921, 24.222], [6.348, 0.924, 22.823], [4.992, 4.265, 19.019], [7.815, 4.423, 24.215], [3.725, 4.207, 20.538], [1.419, 9.67, 24.647], [10.482, 2.673, 23.118], [9.071, 0.93, 22.631], [0.926, 2.811, 19.169], [0.797, 9.487, 19.11], [5.086, 2.65, 20.986], [2.536, 2.427, 20.422], [0.145, 2.695, 16.985], [2.568, 7.92, 24.224], [0.21, 0.964, 19.348], [0.772, 6.117, 19.168], [5.23, 6.174, 23.114], [6.344, 4.424, 22.824], [7.815, 7.923, 24.216], [7.424, 6.152, 20.855], [3.872, 0.884, 20.519], [3.821, 0.924, 22.637], [7.798, 1.483, 18.723], [6.668, 6.174, 24.64], [3.861, 9.676, 24.594], [6.132, 6.053, 19.165], [3.82, 7.928, 22.637], [3.719, 8.115, 20.51], [7.818, 0.924, 24.214], [1.097, 0.923, 22.832], [10.484, 9.671, 23.117], [4.633, 6.161, 20.852], [8.73, 4.489, 20.549], [10.239, 2.889, 20.894], [5.231, 2.673, 23.115], [5.966, 2.326, 16.844], [10.082, 6.187, 20.839], [0.127, 7.739, 18.076], [1.095, 4.424, 22.837], [1.421, 6.171, 24.655], [3.864, 6.174, 24.591], [7.621, 9.801, 20.849], [6.669, 9.674, 24.642], [5.79, 6.403, 17.11], [1.453, 1.057, 14.566], [9.066, 4.429, 22.632], [3.817, 4.428, 22.634], [9.11, 6.173, 24.596], [7.634, 2.673, 20.828], [1.096, 7.918, 22.835], [8.482, 8.1, 20.649], [5.23, 9.674, 23.118], [0.832, 7.047, 15.855], [6.384, 2.334, 13.512], [6.346, 7.925, 22.825], [3.071, 2.584, 13.293], [5.132, 7.695, 15.1], [8.483, 6.233, 16.632], [7.813, 7.801, 13.988], [6.466, 2.659, 19.265], [0.858, 5.486, 17.21], [7.4, 4.36, 18.89], [0.912, 10.247, 17.106], [10.238, 9.422, 20.903], [3.978, 0.92, 15.11], [9.954, 4.398, 18.845], [9.624, 4.582, 16.571], [6.855, 6.894, 15.317], [6.713, 5.098, 14.716], [2.752, 1.936, 17.616], [10.33, 5.27, 15.056], [5.047, 1.266, 18.923], [0.265, 1.03, 16.001], [6.48, 3.256, 15.167], [8.269, 3.393, 15.916], [4.58, 3.566, 15.19], [8.719, 8.308, 17.359], [9.826, 8.392, 15.713], [7.8, 7.38, 18.827], [9.222, 0.488, 15.103], [4.476, 7.953, 16.886], [4.28, 1.242, 16.968], [1.532, 7.353, 14.096]]}, "structure_after_r2SCAN": {"cell_angstrom": [10.5, 10.5, 30.0], "elements": "O O O O O Si Si O O O O O O O Si O O Si O O O Si Si Si Si O O Si O O O Si O Si O O O O O O O Si O O O Si O Si O O Si Si O O Si O Si O O Si Si O O O Si O Si O O Si O Si O O O O Hf Hf O Hf Hf O O O O O O O O Hf O O Hf Hf O Hf O Hf Hf O O O Hf O Hf Hf O Hf O Hf O O O O Hf O Hf Hf O Hf O Hf O Hf O O O O O O O O O O O O O O O Hf Hf Hf O O O O O O Ta O O O O O O Ta Ta O O O O Nb Ta O O Ta O O O Ta Nb O", "tags": "0001000011000001111000010111010011111001001001101011111011010011100111102112122122111112222121222111112112221121221212221112111222121122212121121111111111111111111111111111", "positions_angstrom": [[8.595, 2.858, 5.345], [7.49, 2.323, 7.656], [4.572, 2.184, 7.94], [3.737, 7.45, 12.651], [8.938, 7.068, 8.597], [7.246, 3.088, 6.246], [4.482, 1.883, 6.351], [7.182, 4.684, 6.529], [7.53, 3.668, 11.794], [6.029, 0.249, 9.874], [0.291, 10.341, 8.01], [3.583, 8.041, 5.893], [9.866, 8.601, 6.304], [5.073, 6.066, 6.458], [10.054, 2.414, 5.948], [9.994, 4.698, 11.58], [1.863, 5.498, 12.08], [4.911, 1.468, 9.452], [3.475, 0.782, 9.816], [5.875, 2.416, 5.667], [7.478, 7.368, 6.495], [3.532, 6.531, 6.497], [8.811, 2.454, 8.578], [4.058, 8.916, 12.076], [6.568, 6.095, 7.032], [8.681, 3.779, 9.474], [1.585, 9.536, 10.429], [3.86, 3.797, 13.692], [2.935, 6.519, 8.018], [3.324, 4.862, 10.052], [10.207, 0.818, 5.61], [3.209, 9.513, 6.481], [3.179, 5.193, 14.122], [0.354, 8.88, 11.233], [0.022, 9.467, 12.72], [9.083, 9.353, 18.525], [9.034, 1.16, 9.518], [2.65, 5.409, 5.684], [6.499, 6.269, 8.653], [5.414, 2.519, 10.608], [4.184, 0.282, 6.106], [2.167, 3.931, 6.225], [0.86, 5.724, 9.531], [8.343, 9.506, 8.122], [10.048, 2.59, 7.558], [7.603, 6.982, 9.591], [4.972, 4.143, 12.573], [9.527, 10.202, 9.02], [7.949, 6.005, 10.808], [0.786, 3.398, 5.521], [2.636, 6.386, 13.141], [2.979, 0.902, 13.735], [9.632, 9.27, 10.288], [3.924, 8.768, 10.48], [0.622, 5.772, 11.105], [2.064, 4.099, 7.859], [2.982, 9.744, 9.616], [3.148, 10.138, 12.75], [1.741, 9.798, 5.886], [8.552, 4.519, 10.886], [8.673, 8.107, 7.328], [3.147, 9.31, 8.083], [0.241, 7.307, 11.463], [5.576, 9.386, 12.253], [6.624, 9.707, 11.02], [3.262, 2.797, 5.82], [2.335, 5.307, 8.93], [7.027, 8.338, 10.261], [7.84, 10.161, 12.061], [6.046, 3.103, 11.958], [4.795, 7.496, 18.715], [0.245, 10.005, 6.42], [3.817, 2.402, 24.403], [2.714, 7.294, 16.644], [2.054, 4.416, 19.39], [1.375, 2.402, 24.464], [8.829, 0.558, 20.178], [2.524, 4.151, 24.038], [9.025, 7.651, 22.45], [8.801, 9.4, 13.576], [10.436, 5.9, 22.94], [9.065, 9.406, 24.4], [1.866, 7.351, 19.783], [2.665, 9.697, 19.601], [7.142, 8.435, 16.305], [4.859, 9.41, 20.886], [4.391, 9.622, 16.975], [9.065, 2.405, 24.402], [6.623, 2.403, 24.457], [2.524, 0.651, 24.037], [6.304, 0.653, 22.639], [4.97, 4.008, 18.825], [7.77, 4.152, 24.031], [3.719, 3.942, 20.342], [1.375, 9.399, 24.462], [10.438, 2.403, 22.934], [9.027, 0.659, 22.446], [0.928, 2.556, 18.976], [0.799, 9.233, 18.935], [5.075, 2.389, 20.805], [2.535, 2.154, 20.219], [0.163, 2.479, 16.825], [2.524, 7.65, 24.04], [0.199, 0.713, 19.186], [0.761, 5.862, 19.002], [5.186, 5.903, 22.93], [6.3, 4.153, 22.64], [7.771, 7.652, 24.032], [7.403, 5.881, 20.667], [3.868, 0.618, 20.327], [3.777, 0.653, 22.452], [7.794, 1.184, 18.538], [6.624, 5.904, 24.455], [3.817, 9.405, 24.409], [6.119, 5.796, 18.97], [3.776, 7.657, 22.453], [3.701, 7.851, 20.329], [7.774, 0.653, 24.029], [1.052, 0.652, 22.648], [10.44, 9.4, 22.933], [4.616, 5.892, 20.684], [8.706, 4.223, 20.358], [10.222, 2.64, 20.717], [5.186, 2.403, 22.931], [5.978, 2.135, 16.758], [10.062, 5.917, 20.678], [0.122, 7.496, 17.928], [1.05, 4.154, 22.652], [1.377, 5.9, 24.47], [3.82, 5.903, 24.406], [7.607, 9.53, 20.694], [6.625, 9.404, 24.458], [5.816, 6.194, 16.943], [1.499, 0.869, 14.463], [9.022, 4.159, 22.447], [3.773, 4.157, 22.45], [9.065, 5.902, 24.411], [7.62, 2.404, 20.633], [1.052, 7.647, 22.651], [8.485, 7.847, 20.444], [5.186, 9.404, 22.934], [0.851, 6.84, 15.712], [6.367, 2.185, 13.391], [6.302, 7.654, 22.641], [3.082, 2.436, 13.199], [5.118, 7.492, 14.947], [8.512, 6.023, 16.468], [7.81, 7.612, 13.829], [6.466, 2.387, 19.049], [0.891, 5.248, 17.06], [7.388, 4.097, 18.7], [0.921, 9.982, 16.97], [10.228, 9.176, 20.749], [4.05, 0.743, 14.949], [9.935, 4.16, 18.662], [9.652, 4.371, 16.387], [6.845, 6.707, 15.126], [6.714, 4.902, 14.588], [2.717, 1.698, 17.455], [10.381, 5.075, 14.888], [5.043, 1.004, 18.754], [0.307, 0.805, 15.873], [6.469, 3.07, 15.049], [8.284, 3.194, 15.765], [4.572, 3.391, 15.119], [8.712, 8.057, 17.186], [9.827, 8.173, 15.564], [7.788, 7.117, 18.651], [9.233, 0.307, 15.043], [4.476, 7.747, 16.74], [4.275, 1.04, 16.809], [1.64, 7.281, 14.044]]}, "run_times": ["melt and quench of 2 cells with the learned potential PET-MAD, 64 runs (172 atoms): 3,466 to 6,627 s each on 4 vCPUs (AMD EPYC, Intel Xeon).", "r²SCAN relaxation, 128 runs (172 atoms): 137 to 808 s each on 16 vCPUs (AMD EPYC, Intel Xeon).", "HSE06 single point, 4 runs (172 atoms): 474 to 618 s each on 16 vCPUs (AMD EPYC)."]}